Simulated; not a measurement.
{"formula": "Co2FeSi", "space_group": "Fm-3m", "property": "relaxed structure and ground state", "method": {"name": "r²SCAN+rVV10", "program": "dft", "in_general": "The crystal is relaxed with density functional theory in a plane-wave PAW code, using r²SCAN+rVV10, with spin. That is r²SCAN, a meta-GGA functional, with the nonlocal rVV10 term for dispersion forces. DFT starts from a learned potential's guess (PET-MAD or PET-OMat) where that lies near the starting structure, and from the starting structure too where the guess goes far. A few collinear magnetic orders are tried wherever a moment survives, and the relaxation keeps the starting symmetry unless such an order lowers it. All this is at 0 K, for perfectly ordered crystals, without zero-point energy, spin–orbit coupling or a Hubbard U.", "caveats": ["In our tests, without rVV10, r²SCAN made most magnetic metals' net moments too large, a few by over half. A weak moment can be several times too large, and even a large one may not be real.", "r²SCAN puts the magnetic metals Cr, Fe and Co too low in energy beside many of their compounds, so one that has been made can seem unstable, most of all where that element is among its competing phases. In our tests, the formation energies of CoSb, Co₂P, Zr₂Co, HfCo₂, FeGe, FeSi and Cr₃Si lay about 0.1 to 0.2 eV per atom above measured ones, but those of Pt's alloys with Cr or Fe (CrPt₃, FePt, FePt₃ and Fe₃Pt) lay about as far below."]}, "notes": ["r²SCAN puts the magnetic metals Cr, Fe and Co too low in energy beside many of their compounds, so one that has been made can seem unstable, most of all where that element is among its competing phases. In our tests, the formation energies of CoSb, Co₂P, Zr₂Co, HfCo₂, FeGe, FeSi and Cr₃Si lay about 0.1 to 0.2 eV per atom above measured ones, but those of Pt's alloys with Cr or Fe (CrPt₃, FePt, FePt₃ and Fe₃Pt) lay about as far below.", "In our tests, without rVV10, r²SCAN made most magnetic metals' net moments too large, a few by over half. A weak moment can be several times too large, and even a large one may not be real."], "values": {"volume_Å3_per_atom": 10.9, "density_g_per_cm3": 7.69, "formation_energy_eV_per_atom": -0.429, "cohesive_energy_eV_per_atom": 5.36, "band_gap_eV": 0.0, "magnetic_order": "ferromagnetic", "net_spin_moment_μB_per_formula_unit": 5.98, "largest_atomic_spin_moment_μB": 3.09}, "structure": {"cell": {"a": 5.586}, "sites": [["Co", "8c", 0.25, 0.25, 0.25], ["Fe", "4a", 0, 0, 0], ["Si", "4b", 0.5, 0.5, 0.5]], "relaxed_in": "r²SCAN+rVV10", "starting_structure": "a calculated one from the Materials Project", "before_relaxation": {"space_group": "Fm-3m", "cell": {"a": 5.599}, "sites": [["Co", "8c", 0.25, 0.25, 0.25], ["Fe", "4a", 0, 0, 0], ["Si", "4b", 0.5, 0.5, 0.5]]}}, "notes_on_the_results": {"notes": ["Relaxed Co₂FeSi: space group Fm-3m, 4 atoms in the primitive cell, 10.90 Å³ per atom, 7.69 g/cm³", "Neighbours: Co has 4 Si at 2.42 Å, 4 Fe at 2.42 Å and 6 Co at 2.79 Å. Fe has 8 Co at 2.42 Å and 6 Si at 2.79 Å. Si has 8 Co at 2.42 Å and 6 Fe at 2.79 Å. The shortest Fe–Fe distance is 3.95 Å and Si–Si 3.95 Å.", "Formation energy: −0.429 eV per atom, from ferromagnetic fcc Co (space group Fm-3m, lower in r²SCAN+rVV10 than its usual form), ferromagnetic bcc Fe (space group Im-3m) and Si (space group Fd-3m).", "Cohesive energy: 5.36 eV per atom, from free atoms. The elements' own are Co 4.99, Fe 4.92, Si 4.82. The calculated values leave out spin–orbit coupling, which lowers the cohesive energy of this crystal by 0.07 eV per atom, to 5.29. That estimate has only the changes in the elements' own cohesive energies.", "Magnetism: ferromagnetic, with a net moment of 5.98 μB per formula unit (μ₀M = 1.599 T). The moments within atomic spheres, whose radii are about 0.4 of each atom's shortest bond and so grow with it, are Co 1.53, Fe 3.09 μB.", "This is the lowest state found from nine collinear starts. On the structure relaxed from parallel spins, rougher runs with fewer k-points give the states these energies in meV per Co or Fe atom, by the share of pairs that are opposed: parallel, 0; 1/4 of Co–Fe at 2.42 Å and 1/3 of Co–Co at 2.79 Å, +161; 1/4 of Co–Fe at 2.42 Å and half of Co–Co at 2.79 Å, +191. With each relaxed and with the full k-points, the best other state of short period lies 184 meV per Co or Fe atom higher. An order that turns over less often, as with two layers up and two down, or unevenly, as with one spin in four, lies closer to parallel spins, at +153 meV per Co or Fe atom with the full k-points, but isn't counted as the best other state. The list leaves out further states, from +274 up.", "Band gap (r²SCAN+rVV10): none, so it is a metal. The density of states at the Fermi level, averaged over about 0.1 eV, is 0.17 per eV per atom. Its spin polarisation is 66%, in favour of the majority spin. It isn't a half-metal: the minority spin has a gap of 0.69 eV, but the Fermi level lies 0.16 eV above it."]}, "run_times": {"this_calculation": ["r²SCAN+rVV10 single point, 7 runs: from 3 s (4 atoms, 6×6×6 k-mesh, spin-polarised) to 13 s (8 atoms, 512 k-points, spin-polarised, light settings) on 4 vCPUs (AMD EPYC), summing to 53 s.", "r²SCAN+rVV10 single point, 3 runs (spin-polarised): from 12 s (16 atoms, 256 k-points, light settings) to 31 s (8 atoms, 1,323 k-points) on 16 vCPUs, summing to 57 s.", "r²SCAN+rVV10 relaxation (4 atoms, 1,024 k-points, spin-polarised, 4 steps): 7 s on 4 vCPUs (AMD EPYC).", "r²SCAN+rVV10 relaxation, 4 runs (spin-polarised): from 7 s (4 atoms, 17×17×17 k-mesh, 4 steps) to 21 s (16 atoms, 210 k-points, 6 steps) on 16 vCPUs, summing to 48 s.", "r²SCAN+rVV10 single point, 3 runs (spin-polarised, light settings): from 32 s (4 atoms, 9×9×9 k-mesh) to 95 s (8 atoms, 512 k-points) on 4 vCPUs (AMD EPYC), summing to 3.0 min.", "r²SCAN+rVV10 single point with band energies, 3 runs (4 atoms, 17×17×17 k-mesh, spin-polarised): from 9 s (bands at 12 k-points) to 13 s (bands at 11 k-points) on 4 vCPUs (AMD EPYC), summing to 34 s.", "Together these used 46 vCPU-minutes."]}}